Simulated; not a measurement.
{"formula": "Y4Bi2PSe", "space_group": "P2/m", "property": "optical response and colour of a metal", "method": {"name": "r²SCAN+rVV10", "program": "dft", "known_error": "In our tests on 21 metals, its reflectance near 633 nm missed the measured one by 4 percentage points in the median, but by 19 to 28 in copper, TiN and AuAl₂, and in an earlier test by 38 in VN."}, "notes": ["The spectrum is that of independent particles, without local fields or spin–orbit coupling. The free electrons' damping isn't calculated, but taken as 0.1 eV. The transitions between bands are smeared by 0.1 eV, and their lifetimes, which would smooth peaks and dips, are left out.", "A reflectance is a flat surface's at normal incidence, and the colour is that of its mirror reflection in daylight. They and ε are means over polarisations. The film is free-standing and has that mean ε, and the sunlight is AM1.5G. The sphere is far smaller than the wavelength, and a value for a range is a mean over photon energy.", "The lowest plasmon is taken as the first energy at which ε₁ rises through zero with an ε₂ under 2, or under 5 if that zero is sharp. The strongest peak of energy loss can lie far higher. Over 8 eV ε₁ often grazes zero, so the plasmon can be many eV wide, and another zero could have counted. Its energy hasn't been tested against measurement."], "values": {"unscreened_plasma_energy_of_free_electrons_eV": 3.4, "least_unscreened_plasma_energy_over_polarisations_eV": 3.22, "polarisation_of_plasmon_and_onset": "none, as they are those of the mean ε", "lowest_plasmon_eV": 15.62, "interband_onset_eV": null, "reflectance_percent": {"450 nm": 38, "550 nm": 33, "633 nm": 32, "650 nm": 33}, "permittivity_at_633_nm": {"ε1": 7.7, "ε2": 8.0}, "interband_ε2": {"0.5 eV": 1.7, "0.75 eV": 2.3, "1 eV": 5.9, "1.25 eV": 6.3, "1.5 eV": 8.1, "2 eV": 7.8, "3 eV": 13, "5 eV": 8.8}, "colour_CIELAB": {"L*": 64, "a*": 1, "b*": -6, "C*": 6}, "sunlight_absorbed_by_an_opaque_piece_percent": 63, "daylight_through_a_10_nm_film_percent": 43, "width_of_hyperbolic_range_eV": 0.0, "absorption_of_a_small_sphere_in_water_um2_per_um3": {"400 to 700 nm": 11, "700 to 1350 nm": 6.7}, "mean_interband_ε2_from_800_to_2500_nm": 4.9}, "structure": {"cell": {"a": 7.327, "b": 4.218, "c": 7.382, "beta": 109.26}, "sites": [["Y", "2m", 0.2335, 0, 0.725], ["Y", "2n", 0.2472, 0.5, 0.2704], ["Bi", "1a", 0, 0, 0], ["Bi", "1e", 0.5, 0.5, 0], ["P", "1f", 0, 0.5, 0.5], ["Se", "1g", 0.5, 0, 0.5]], "relaxed_in": "r²SCAN+rVV10", "starting_structure": "a calculated one from the Alexandria database"}, "ground_state": {"method": "r²SCAN+rVV10", "program": "dft", "energy_above_hull_meV_per_atom": 67, "magnetic_order": "none"}, "notes_on_the_results": {"notes": ["The free electrons' plasma energy is 3.40 eV (3.5 along b, 3.5 nearly perpendicular to the bc plane and 3.2 at 8° from c). The mean ε₁ first rises through zero at 0.82 eV, but with an ε₂ of 5.6 that is too damped to count as a plasmon. The lowest zero that is sharp, or has little loss, is the plasmon at 15.62 eV.", "Up to 8 eV, the mean ε₂ of the transitions between bands has a local peak of 13 at 3.0 eV. It is already over 1 at 0.3 eV, the lowest energy that is looked at, so no onset is given. A clear window, in which it stays under 1 just above the plasmon, is looked for only where the plasmon lies under 5 eV.", "At 633 nm, by axis, ε is 5.4 + 6.2i at 5° from a, 5.6 + 6.2i along b and 12 + 12i nearly perpendicular to the ab plane. Depending on the polarisation, the reflectance runs from 28 to 40%, a contrast of 13 points by the unrounded values.", "Between 0.5 and 5 eV, a small sphere of it in water absorbs with its most prominent peak at 0.75 eV, where its cross-section for each volume is 17 μm² per μm³ and ε is −3.4 + 3.2i for the polarisation that absorbs most. By 5 eV that cross-section has risen further, to 48. The sphere's plasmon needs ε₁ near −3.5 and a small ε₂.", "From 5.17 eV to 6.05 eV, ε₁ is negative for one polarisation and positive for another. But to count as hyperbolic it has to be larger in size than ε₂ in both, and no such range is 0.05 eV wide. Within that stretch it comes nearest at 5.48 eV, where ε is −0.37 + 7.8i at 33° from c and 0.41 + 8.7i along b."]}, "run_times": {"this_property": ["r²SCAN+rVV10 single point with independent-particle optics (8 atoms, 250 k-points, 129 bands, k·p interpolation between the k-points): 36 s on 16 vCPUs (AMD EPYC)."]}}